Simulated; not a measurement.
{"formula": "C14H22Cl4N2NiO10", "space_group": "P-1", "property": "magnetic ground state among collinear orders", "method": {"name": "r²SCAN+rVV10", "program": "dft", "known_error": "On insulators without a U in our tests, it told rightly whether a magnet has a net moment or is an antiferromagnet in 124 of 135, missed measured ordered moments by 0.4 μB on average, and gave an order to 9 of 22 that really have none. Its competing phases and elements may have used any of our builds. Put on one zero, their energies agreed within 0.13 meV per atom in nine of ten, but about one magnetic run in fifty ended in another state."}, "notes": ["The moments are spins alone, and a site's is that within a sphere whose radius is about 0.4 of its atom's shortest bond.", "Without a U, the gap in r²SCAN+rVV10 of a compound with moments on an open d shell can be several times too narrow."], "caution": "Some of these results are doubtful; see the notes after them.", "values": {"magnetic_order": "ferromagnetic", "kind_of_order_is_decided_in_this_method": false, "net_moment_μB_per_formula_unit": 2.0, "magnetisation_T": 0.044, "site_moments_μB": {"Ni": 1.69}, "list_of_orders": [{"order": "spins opposed in all of the Ni–Ni pairs at 5.66 Å, all at 8.36 Å and all at 11.78 Å", "energy_meV_per_magnetic_atom": -0.3}, {"order": "spins opposed in all of the Ni–Ni pairs at 5.66 Å, none at 8.36 Å and none at 11.78 Å", "energy_meV_per_magnetic_atom": -0.3}, {"order": "spins opposed in all of the Ni–Ni pairs at 5.66 Å, none at 8.36 Å and all at 11.78 Å", "energy_meV_per_magnetic_atom": -0.3}, {"order": "spins opposed in all of the Ni–Ni pairs at 5.66 Å, all at 8.36 Å and none at 11.78 Å", "energy_meV_per_magnetic_atom": -0.3}, {"order": "parallel spins", "energy_meV_per_magnetic_atom": 0}]}, "structure": {"cell": {"a": 5.665, "b": 8.355, "c": 11.782, "alpha": 95.61, "beta": 102.07, "gamma": 100.45}, "sites": [["N", "2i", 0.0271, 0.5596, 0.8254], ["H", "2i", 0.0241, 0.6205, 0.3191], ["H", "2i", 0.0793, 0.946, 0.2226], ["H", "2i", 0.1362, 0.2519, 0.2244], ["H", "2i", 0.1083, 0.3787, 0.9276], ["H", "2i", 0.2608, 0.6457, 0.2412], ["H", "2i", 0.2385, 0.4881, 0.3324], ["H", "2i", 0.3099, 0.9059, 0.1731], ["H", "2i", 0.2824, 0.5825, 0.9846], ["H", "2i", 0.3499, 0.4663, 0.8648], ["H", "2i", 0.3392, 0.155, 0.9222], ["H", "2i", 0.4843, 0.1476, 0.048], ["Ni", "1a", 0, 0, 0], ["C", "2i", 0.01, 0.7156, 0.8402], ["C", "2i", 0.1342, 0.5552, 0.2727], ["C", "2i", 0.2029, 0.4934, 0.9061], ["C", "2i", 0.2556, 0.0602, 0.6901], ["C", "2i", 0.3807, 0.0287, 0.5907], ["C", "2i", 0.4199, 0.1458, 0.517], ["C", "2i", 0.4583, 0.8821, 0.5718], ["O", "2i", 0.0273, 0.0164, 0.6673], ["O", "2i", 0.1473, 0.8211, 0.9211], ["O", "2i", 0.139, 0.9206, 0.1499], ["O", "2i", 0.3258, 0.1633, 1.0051], ["O", "2i", 0.3967, 0.1286, 0.7872], ["Cl", "2i", 0.3033, 0.3211, 0.5332], ["Cl", "2i", 0.3983, 0.7342, 0.6609]], "relaxed_in": "r²SCAN+rVV10", "starting_structure": "a measured one from the Crystallography Open Database"}, "ground_state": {"method": "r²SCAN+rVV10", "program": "dft", "energy_above_hull_meV_per_atom": 217}, "notes_on_the_results": {"notes": ["By their coarse meshes of k-points, the list's energies can be several meV off.", "The lowest orders that were compared lie within 1 meV per magnetic atom of each other, so in this method the crystal would order only below about 10 K, if at all, unless other pairs of spins couple more strongly.", "Its volume ends 6% smaller than in the measured structure from which it began. The calculation leaves out thermal and zero-point expansion.", "The magnetic order is undecided, since the lowest states are too close to rank with confidence. One of them has opposed spins and no net moment, and the values are for another.", "No state is clearly lower than this one, of those found from nine collinear starts. The list's distances and energies, per Ni, are from rougher runs with fewer k-points, on the structure relaxed from parallel spins. With the full k-points, and relaxed only where that promised a gain, the best other state lies 0.3 meV per Ni lower. That is so slight that parallel spins are shown by convention. The list leaves out further states, from 0.0 up.", "Removing the spin costs 2.0 eV with no atom moved, so that wasn't relaxed."]}}